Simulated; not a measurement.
{"formula": "Ni2PdCu3", "space_group": "R-3m", "property": "magnetic ground state among collinear orders", "method": {"name": "r²SCAN", "program": "dft", "known_error": "On metals of V to Ni other than oxides and halides in our tests, it told rightly whether a magnet has a net moment or is an antiferromagnet in 82 of 96, made strong magnets' net moments 14% too large on average, and gave moments to 13 of 22 that have no magnetic order. Its competing phases and elements may have used any of our builds. Put on one zero, their energies agreed within 0.13 meV per atom in nine of ten, but about one magnetic run in fifty ended in another state."}, "notes": ["The moments are spins alone, and a site's is that within a sphere whose radius is about 0.4 of its atom's shortest bond.", "A label such as Ni1 counts that element's sites, in the structure's order.", "Moments that are too large can reverse the polarisation's sign, as they do in iron.", "In our tests r²SCAN made most magnetic metals' net moments too large, a few by over half. A weak moment can be several times too large, and even a large one may not be real."], "caution": "Some of these results are doubtful; see the notes after them.", "values": {"magnetic_order": "ferromagnetic", "kind_of_order_is_decided_in_this_method": false, "net_moment_μB_per_formula_unit": 1.15, "magnetisation_T": 0.19, "site_moments_μB": {"Ni1": 0.57, "Ni2": 0.67, "Pd": 0.05}, "spin_polarisation_at_fermi_level_percent": -55, "list_of_orders": [{"order": "spins opposed in none of the Ni1–Ni2 pairs at 2.55 Å, none of the Ni2–Ni2 pairs at 2.55 Å and all of the Ni1–Ni2 pairs at 6.46 Å", "energy_meV_per_magnetic_atom": -0.4}, {"order": "parallel spins", "energy_meV_per_magnetic_atom": 0}, {"order": "spins opposed in 1/3 of the Ni1–Ni2 pairs at 2.55 Å, 1/3 of the Ni2–Ni2 pairs at 2.55 Å and 1/3 of the Ni1–Ni2 pairs at 6.46 Å (0.3 to 0.6 μB on Ni)", "energy_meV_per_magnetic_atom": 34}]}, "structure": {"cell": {"a": 5.091, "c": 18.892}, "sites": [["Ni", "3a", 0, 0, 0], ["Ni", "9e", 0.5, 0, 0], ["Pd", "6c", 0, 0, 0.2219], ["Cu", "18h", 0.1651, 0.8349, 0.5583]], "relaxed_in": "r²SCAN", "starting_structure": "a calculated one from the Alexandria database"}, "ground_state": {"method": "r²SCAN", "program": "dft", "energy_above_hull_meV_per_atom": 79}, "notes_on_the_results": {"notes": ["By their coarse meshes of k-points, the list's energies can be several meV off.", "The polarisation is averaged over about 0.1 eV, and is negative since it favours the minority spin.", "The magnetic order is undecided, since the lowest states are too close to rank with confidence. One of them has opposed spins and no net moment, and the values are for another.", "This is the lowest state found from 11 collinear starts. The list's distances and energies, per Ni, are from rougher runs with fewer k-points, on the structure relaxed from parallel spins. With the full k-points, and relaxed only where that promised a gain, the best other state lies 0.3 meV per Ni higher. The list leaves out further states, from +39 up."]}}